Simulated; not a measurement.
{"formula": "AgMgF3", "space_group": "R-3", "property": "relaxed structure and formation energy", "method": {"name": "r²SCAN", "program": "dft", "known_error": "On oxides and halides in our tests, it missed measured formation enthalpies by 0.07 eV per atom and volumes by 1% on average. Its competing phases and elements may have used any of our builds. Put on one zero, their energies agreed within 0.13 meV per atom in nine of ten, but about one magnetic run in fifty ended in another state."}, "notes": ["A learned potential took the relaxation's first steps, and DFT finished it. No distortion of lower symmetry was looked for, except any that an order of spins or orbitals brings, so the crystal may be unstable against one.", "The hull is built from a list of measured and predicted phases of these elements, in the same method. Most of those were relaxed by a learned potential and then loosely by DFT, which in a few left the potential's cell as it was.", "In our tests the cohesive energies of 22 transition metals missed by 0.4 eV per atom on average, and a compound carries its elements' errors in proportion.", "The formation energy is relative to fcc Ag, hcp Mg and F₂ molecules.", "r²SCAN puts Cu's and Ag's filled d levels too high, so such a compound's gap is typically 1 to 2 eV too narrow, and can close."], "structure": {"cell": {"a": 5.293, "c": 16.491}, "sites": [["Ag", "6c", 0, 0, 0.1443], ["Mg", "6c", 0, 0, 0.339], ["F", "18f", 0.0095, 0.3874, 0.9329]], "relaxed_in": "r²SCAN", "before_relaxation": {"source": "a calculated one from the Alexandria database", "space_group": "R-3", "cell": {"a": 5.398, "c": 16.724}, "sites": [["Ag", "6c", 0, 0, 0.1428], ["Mg", "6c", 0, 0, 0.3388], ["F", "18f", 0.0091, 0.3882, 0.9332]]}}, "values": {"formation_energy_eV_per_atom": -2.729, "energy_above_hull_meV_per_atom": 46, "cohesive_energy_eV_per_atom": 4.17, "band_gap_eV": 2.47, "gap_is_direct": true, "least_direct_gap_eV": 2.47, "density_g_per_cm3": 4.71, "volume_Å3_per_atom": 13.33, "magnetic_order": "none", "dimensions_of_bonding": 3, "is_polar": false, "nearest_neighbours_Å": {"Mg–F": 1.97, "Ag–F": 2.39}, "neighbours": {"Ag": "6 F (3 at 2.39 and 3 at 2.58 Å) and 3 Ag at 3.14 Å [AgF₆ octahedron, angles 66 to 102°]", "Mg": "6 F (3 at 1.97 and 3 at 2.01 Å) [MgF₆ octahedron, angles 79 to 98°]", "F": "2 Mg at 1.97 and 2.01 Å (101° apart) and 2 Ag at 2.39 and 2.58 Å"}, "shortest_distances_of_other_pairs_Å": {"Mg–Mg": 3.06, "Ag–Mg": 3.21}, "lowest_mixture_of_other_formulas": [{"formula": "MgF2", "space_group": "P4_2/mnm", "share_of_atoms": 0.6, "formation_energy_eV_per_atom": -3.835, "structure_is_from": "the Materials Project"}, {"formula": "AgF", "space_group": "P6_3/mmc", "share_of_atoms": 0.4, "formation_energy_eV_per_atom": -1.159, "structure_is_from": "our own calculations"}], "energy_above_that_mixture_meV_per_atom": 35}, "notes_on_the_results": {"notes": ["Through its 6 F, Ag shares a face with 1 Mg, edges with 3 Ag, and corners with 9 Mg. Through its 6 F, Mg shares a face with 1 Ag, edges with 3 Mg, and corners with 9 Ag.", "The crystal lies 46 meV per atom above another structure of this formula, one from the Materials Project in space group R-3c. That structure has a formation energy of −2.775 eV per atom and 11.9 Å³ per atom, and is listed with 10 atoms in its primitive cell. On its own mesh of k-points, that structure's gap is 2.8 eV in r²SCAN.", "The AgF in the mixture lies 20 meV per atom below a measured form, which is in space group Fm-3m (COD 9008598).", "The relaxed crystal is itself among the listed phases, one built by analogy.", "No moments survive from a start with parallel spins.", "The band gap is direct, at Γ."]}, "run_times": {"relaxation_and_ground_state": ["The learned potential PET-MAD, first guess at the structure, which DFT may not use (10 atoms): 21 s on 4 vCPUs (AMD EPYC).", "r²SCAN single point, 2 runs (10 atoms): 8 s (81 k-points, spin-polarised) and 12 s (320 k-points) on 4 vCPUs (AMD EPYC).", "r²SCAN relaxation (10 atoms, 81 k-points, 4 steps): 10 s on 4 vCPUs (AMD EPYC).", "r²SCAN single point with band energies, 2 runs (10 atoms, 81 k-points): 7 s (bands at 4 k-points) and 11 s (bands at 88 k-points) on 4 vCPUs (AMD EPYC).", "Together these used 4.6 vCPU-minutes."]}}